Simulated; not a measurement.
{"material": "AlN with Zn on 4.17% of the cation sites and Ge on 4.17% of the cation sites, stress-free", "series": ["AlN with 2 Zn on cation sites and 2 X on cation sites, in a cell of 48 formula units, stress-free: the element X changes", "AlN with 2 X on cation sites and 2 Ge on cation sites, in a cell of 48 formula units, stress-free: the element X changes", "AlN with n Zn on cation sites and n Ge on cation sites, in a cell of 48 formula units, stress-free: the number n changes"], "method": "Plane-wave PAW DFT in our DFT code, with static nuclei, in a neutral periodic cell of 48 formula units, Al44Zn2Ge2N48. Structures were searched with the learned potential PET-MAD, which also proposed the steps, and relaxed on r²SCAN+rVV10's forces at the k-point (¼, ¼, ¼). Values in r²SCAN, PBEsol and LDA are each relaxed again in that functional, on its own lattice, and HSE06's are single points on the r²SCAN+rVV10 structures. Energies, gaps and charges are taken on four k-points that include Γ, after a search for lower electronic states, which also tries spin in the main method, and in the others if the gap is narrow. A gap is between the last filled and the first empty level there, a defect's included. The smooth cutoff is centred at 570 eV, or 510 eV in HSE06. The cell's size and c/a are free, and it keeps its hexagonal or cubic shape. The cations are in one fixed quasi-random arrangement. Coordinations are Hoppe's effective ones, with their weighted bond lengths. The layered structure is the wurtzite's own cell, relaxed with each column's mean buckling held at zero, so it needn't be a minimum. Rock salt and zinc blende have a quasi-random arrangement of their own. Two cells' levels are lined up by the mean electrostatic potential at their N atoms. There is no vibrational, surface or interface energy.", "known_errors": ["The checks against measurements give mean differences, for r²SCAN+rVV10 unless another method is named. Our marks were set beforehand. A value's is in brackets, and changes between compositions or stresses have to be within 50% of their size, with 80% going the right way.", "The lattice constant a, against AlScN and GaScN films: 0.8% off on 13 values (mark 1%); the changes are 31% off; 9 of 9 go the right way. This met our marks.", "The ratio c/a, against AlScN, AlBN, GaScN and ZnMgO films: 0.9% off on 20 values (mark 1.5%); the changes are 33% off; 12 of 12 go the right way. This met our marks.", "The HSE06 gap, against AlScN, AlBN, AlYN and ZnMgO films: 12% off on 13 values (mark 10%); the changes are 39% off; 7 of 8 go the right way. This missed our marks.", "The dopant's share past which rock salt is lower than wurtzite, against where it first appears in films: 33% off on 4 values (mark 25%). This missed our marks. It's 49% against 35 to 40% in AlScN, 37% against 58% in ZnMgO, and 19% against 30% in AlCrN.", "Other dopants weren't checked, nor the effects of vacancies or strain.", "VASP's r²SCAN+rVV10 differs by 1% on 7 energies (of 339 meV per formula unit on average).", "In undoped crystals, on 33 energies (of 350 meV per formula unit on average), the differences from the RPA are 3% for r²SCAN+rVV10, 5% for r²SCAN, 9% for PBEsol, 6% for LDA and 4% for HSE06.", "A doped cell's stress-free phases are searched twice, the second time harder. So a lower form may remain.", "Another quasi-random arrangement of the dopants changed 36 energies between phases by 5% on average, and 27 meV per formula unit at most."], "energy_over_the_wurtzite_phase_meV_per_formula_unit": {"layered hexagonal (held flat)": {"r²SCAN+rVV10": 252.6, "r²SCAN": 262.6, "PBEsol": 218.9, "LDA": 217.9, "HSE06": 250.8, "methods_agree_on_the_sign": "yes"}, "rock salt": {"r²SCAN+rVV10": 367.0, "r²SCAN": 409.4, "PBEsol": 276.5, "LDA": 265.2, "HSE06": 361.2, "methods_agree_on_the_sign": "yes"}, "zinc blende": {"r²SCAN+rVV10": 50.2, "r²SCAN": 50.6, "PBEsol": 46.4, "LDA": 46.9, "HSE06": 55.1, "methods_agree_on_the_sign": "yes"}}, "lowest_of_these": {"r²SCAN+rVV10": "wurtzite", "r²SCAN": "wurtzite", "PBEsol": "wurtzite", "LDA": "wurtzite", "HSE06": "wurtzite"}, "changes": {"from": "AlN, stress-free", "the layered hexagonal (held flat) phase's energy over the wurtzite phase's, in meV per formula unit": {"r²SCAN+rVV10": 35.2, "r²SCAN": 35.2, "PBEsol": 34.2, "LDA": 36.7, "HSE06": 34.9, "methods_agree_on_the_sign": "yes"}, "the rock salt phase's energy over the wurtzite phase's, in meV per formula unit": {"r²SCAN+rVV10": 66.1, "r²SCAN": 67.2, "PBEsol": 67.8, "LDA": 71.2, "HSE06": 70.8, "methods_agree_on_the_sign": "yes"}, "the zinc blende phase's energy over the wurtzite phase's, in meV per formula unit": {"r²SCAN+rVV10": 2.3, "r²SCAN": 2.3, "PBEsol": 1.9, "LDA": 1.8, "HSE06": 2.8, "methods_agree_on_the_sign": "too close to tell"}, "the wurtzite phase's gap, in eV": {"r²SCAN+rVV10": -0.78, "r²SCAN": -0.79, "PBEsol": -0.67, "LDA": -0.72, "HSE06": -0.68, "methods_agree_on_the_sign": "yes"}, "the wurtzite phase's last filled and first empty levels, in eV": {"HSE06": [0.44, -0.24]}}, "phases": {"wurtzite": {"search": "PET-MAD relaxed 51 starts, of which 51 kept this phase, and r²SCAN+rVV10 refined 2.", "r²SCAN+rVV10": {"a_A": 3.109, "c_A": 4.994, "c_over_a": 1.606, "mean_u": 0.3809, "least_and_most_buckling_of_a_column_A": [0.52, 0.62], "volume_per_cation_site_A3": 20.91, "by_element": {"Al": {"coordination": 4.0, "bond_A": 1.888, "bader_charge_e": 2.5}, "Zn": {"coordination": 4.0, "bond_A": 2.018, "bader_charge_e": 1.09}, "Ge": {"coordination": 4.0, "bond_A": 1.873, "bader_charge_e": 2.08}, "N": {"coordination": 4.0, "bond_A": 1.891, "bader_charge_e": -2.42}}}, "r²SCAN": {"a_A": 3.113, "c_A": 5.0}, "PBEsol": {"a_A": 3.118, "c_A": 5.004}, "LDA": {"a_A": 3.093, "c_A": 4.965}, "gap_eV": {"r²SCAN+rVV10": 4.11, "r²SCAN": 4.11, "PBEsol": 3.44, "LDA": 3.7, "HSE06": 4.95}}, "layered hexagonal (held flat)": {"r²SCAN+rVV10": {"a_A": 3.292, "c_A": 4.177, "c_over_a": 1.269, "mean_u": 0.5, "least_and_most_buckling_of_a_column_A": [0.0, 0.0], "volume_per_cation_site_A3": 19.6, "by_element": {"Al": {"coordination": 4.6, "bond_A": 1.944, "bader_charge_e": 2.53}, "Zn": {"coordination": 4.7, "bond_A": 2.056, "bader_charge_e": 1.16}, "Ge": {"coordination": 4.6, "bond_A": 1.924, "bader_charge_e": 2.16}, "N": {"coordination": 4.6, "bond_A": 1.946, "bader_charge_e": -2.46}}}, "r²SCAN": {"a_A": 3.295, "c_A": 4.184}, "PBEsol": {"a_A": 3.303, "c_A": 4.186}, "LDA": {"a_A": 3.278, "c_A": 4.145}, "gap_eV": {"r²SCAN+rVV10": 3.32, "r²SCAN": 3.33, "PBEsol": 2.69, "LDA": 2.82, "HSE06": 4.12}, "last_filled_and_first_empty_levels'_shifts_from_the_wurtzite_phase_eV": {"HSE06": [0.86, 0.02]}}, "rock salt": {"search": "PET-MAD relaxed 51 starts, of which 51 kept this phase, and r²SCAN+rVV10 refined 2.", "r²SCAN+rVV10": {"a_A": 4.053, "volume_per_cation_site_A3": 16.64, "by_element": {"Al": {"coordination": 6.0, "bond_A": 2.021, "bader_charge_e": 2.54}, "Ge": {"coordination": 6.0, "bond_A": 2.007, "bader_charge_e": 2.2}, "Zn": {"coordination": 6.0, "bond_A": 2.121, "bader_charge_e": 1.22}, "N": {"coordination": 5.9, "bond_A": 2.024, "bader_charge_e": -2.47}}}, "r²SCAN": {"a_A": 4.057}, "PBEsol": {"a_A": 4.064}, "LDA": {"a_A": 4.029}, "gap_eV": {"r²SCAN+rVV10": 3.45, "r²SCAN": 3.44, "PBEsol": 2.73, "LDA": 2.81, "HSE06": 4.3}, "last_filled_and_first_empty_levels'_shifts_from_the_wurtzite_phase_eV": {"HSE06": [0.65, -0.01]}}, "zinc blende": {"search": "PET-MAD relaxed 51 starts, of which 51 kept this phase, and r²SCAN+rVV10 refined 2.", "r²SCAN+rVV10": {"a_A": 4.376, "volume_per_cation_site_A3": 20.96, "by_element": {"Al": {"coordination": 4.0, "bond_A": 1.889, "bader_charge_e": 2.49}, "Ge": {"coordination": 4.0, "bond_A": 1.875, "bader_charge_e": 2.04}, "Zn": {"coordination": 4.0, "bond_A": 2.012, "bader_charge_e": 1.07}, "N": {"coordination": 4.0, "bond_A": 1.892, "bader_charge_e": -2.42}}}, "r²SCAN": {"a_A": 4.382}, "PBEsol": {"a_A": 4.387}, "LDA": {"a_A": 4.352}, "gap_eV": {"r²SCAN+rVV10": 2.6, "r²SCAN": 2.65, "PBEsol": 2.03, "LDA": 2.06, "HSE06": 3.32}, "last_filled_and_first_empty_levels'_shifts_from_the_wurtzite_phase_eV": {"HSE06": [0.7, -0.94]}}}, "r²SCAN+rVV10_structure_of_the_wurtzite_phase": {"cell_A": [[9.328, 0.0, 0.0], [0.0, 10.771, 0.0], [0.0, 0.0, 9.988]], "fractional_positions": {"Al": "0.9999 0.0005 0.9996; 0.1670 0.2499 0.9990; 0.0000 0.1667 0.2494; 0.1660 0.4156 0.2475; 0.0014 0.9998 0.4996; 0.1680 0.2477 0.5005; 0.0002 0.1668 0.7494; 0.1655 0.4156 0.7504; 0.9999 0.4998 0.9990; 0.1661 0.7502 0.9991; 0.0021 0.6655 0.2512; 0.1664 0.9173 0.2503; 0.9974 0.5003 0.5024; 0.1636 0.7520 0.5013; 0.9999 0.6662 0.7498; 0.1663 0.9175 0.7512; 0.3331 0.0001 0.9972; 0.5003 0.2500 0.0004; 0.3330 0.1664 0.2497; 0.4977 0.4152 0.2460; 0.4986 0.2468 0.5011; 0.3345 0.1654 0.7507; 0.3337 0.4997 0.0007; 0.5005 0.7496 0.9962; 0.3309 0.6661 0.2483; 0.5002 0.9195 0.2508; 0.5004 0.7530 0.5021; 0.3325 0.6687 0.7500; 0.4997 0.9178 0.7507; 0.6670 0.0003 0.9993; 0.8329 0.2495 0.9988; 0.6668 0.1664 0.2499; 0.8359 0.4151 0.2503; 0.6658 0.9998 0.5003; 0.8332 0.2486 0.5006; 0.6654 0.1660 0.7490; 0.8328 0.4165 0.7499; 0.6668 0.4999 0.9974; 0.8335 0.7507 0.9965; 0.8332 0.9200 0.2515; 0.6693 0.4985 0.5029; 0.8358 0.7527 0.5016; 0.6679 0.6666 0.7498; 0.8340 0.9178 0.7495", "Zn": "0.3328 0.0006 0.5029; 0.5027 0.4145 0.7536", "Ge": "0.3326 0.4999 0.5015; 0.6669 0.6673 0.2512", "N": "0.9990 0.0002 0.1894; 0.1655 0.2504 0.1890; 0.0002 0.1674 0.4398; 0.1665 0.4186 0.4398; 0.0000 0.0006 0.6904; 0.1668 0.2503 0.6905; 0.0000 0.1670 0.9400; 0.1670 0.4175 0.9404; 0.9998 0.5002 0.1902; 0.1664 0.7493 0.1895; 0.9987 0.6650 0.4407; 0.1569 0.9110 0.4360; 0.0002 0.4994 0.6913; 0.1655 0.7506 0.6909; 0.9995 0.6665 0.9408; 0.1648 0.9158 0.9423; 0.3334 0.9991 0.1887; 0.5014 0.2494 0.1911; 0.3325 0.1771 0.4349; 0.4991 0.4194 0.4395; 0.3324 0.9985 0.7050; 0.4998 0.2404 0.6868; 0.3334 0.1679 0.9423; 0.5002 0.4173 0.9555; 0.3317 0.5007 0.1922; 0.5016 0.7480 0.1896; 0.3335 0.6656 0.4398; 0.5098 0.9111 0.4359; 0.3240 0.5051 0.6857; 0.5006 0.7495 0.6908; 0.3331 0.6664 0.9404; 0.5015 0.9154 0.9422; 0.6674 0.0001 0.1892; 0.8330 0.2505 0.1896; 0.6673 0.1669 0.4394; 0.8337 0.4155 0.4393; 0.6676 0.9987 0.6908; 0.8333 0.2499 0.6906; 0.6668 0.1664 0.9401; 0.8334 0.4167 0.9411; 0.6682 0.5026 0.1923; 0.8319 0.7495 0.1908; 0.6676 0.6660 0.4389; 0.8334 0.9173 0.4405; 0.6769 0.5057 0.6870; 0.8342 0.7512 0.6906; 0.6675 0.6667 0.9408; 0.8337 0.9166 0.9405"}}, "run_times": ["one phase's search with PET-MAD, and its r²SCAN+rVV10 relaxations in our DFT code, 6 runs (96 atoms): 97 to 313 s each on 8 vCPUs (AMD EPYC 9755, Intel Xeon).", "one route's r²SCAN+rVV10 relaxations and elastic bands in our DFT code, with starts and steps from PET-MAD (96 atoms): 585 s on 8 vCPUs (AMD EPYC 9755).", "r²SCAN+rVV10 single points in our DFT code, with a search for lower electronic states and Bader charges (96 atoms): 447 s on 8 vCPUs (AMD EPYC 9755).", "the phases, bands and saddle relaxed again in r²SCAN, in our DFT code, with steps from PET-MAD (96 atoms): 326 s on 8 vCPUs (AMD EPYC 9755).", "r²SCAN single points in our DFT code, with a search for lower electronic states (96 atoms): 93 s on 8 vCPUs (AMD EPYC 9755).", "the phases, bands and saddle relaxed again in PBEsol, in our DFT code, with steps from PET-MAD (96 atoms): 336 s on 8 vCPUs (AMD EPYC 9755).", "PBEsol single points in our DFT code, with a search for lower electronic states (96 atoms): 54 s on 8 vCPUs (AMD EPYC 9755).", "the phases, bands and saddle relaxed again in LDA, in our DFT code, with steps from PET-MAD (96 atoms): 296 s on 8 vCPUs (AMD EPYC 9755).", "LDA single points in our DFT code, with a search for lower electronic states (96 atoms): 69 s on 8 vCPUs (AMD EPYC 9755).", "HSE06 single points in our DFT code, with a search for lower electronic states (96 atoms): 32 s on one H100."]}